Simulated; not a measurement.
{"formula": "KEr(SO4)2", "space_group": "P2_1/c", "property": "surface energy and band edges", "of": {"face": "(0 2 1)", "termination": "K (out of KS), with O at 0.20 Å, O at 0.43 Å, K at 0.89 Å, O at 1.04 Å, S (out of KS) at 1.67 Å and S at 1.86 Å beneath it as cut"}, "method": {"name": "r²SCAN on a slab, with HSE06 for the band edges that are marked so", "program": "our DFT code", "known_error": "In our tests on ten faces, ionisation energies were on average 0.4 eV off in HSE06 and 0.8 in r²SCAN, and up to 1.1 and 1.7 too low (MgO), and seven faces' affinities 0.3 and 0.4 eV off on average, and up to 0.9 and 1.2; the surface energy is untested."}, "notes": ["The band edges are the crystal's own, and leave out the face's states in the gap.", "The cut isn't flat, but goes round some atoms.", "The cut breaks 18.5 K–O (2.75 to 3.35 Å) and 5.1 Er–O (2.28 to 2.47 Å) bonds per nm², for the two new faces together.", "The band edges leave out the 4f levels of Er, which may really lie in the gap and set the ionisation energy or the affinity.", "The slab is bare and stoichiometric. A learned potential (PET-OMat) chose its cut and starting positions, from which r²SCAN relaxed it, with its middle held. A reconstruction may have been missed.", "The remaining notes are on the crystal's structure and ground state.", "Er is calculated as trivalent, with its 4f electrons held in the core, so their moment and levels are left out. Its PAW file is pslibrary's, regenerated with an added f projector that was set by agreement with VASP.", "The gap in r²SCAN is usually too narrow, but the 4f levels that are left out, above all Pr's and Tb's, can really lie inside a wide gap, and make the real one narrower still."], "caution": "Some of these results are doubtful; see the notes after them.", "values": {"surface_energy_J_per_m2": 0.46, "ionisation_energy_eV": 7.25, "electron_affinity_eV": 0.49, "ionisation_energy_hse06_eV": 8.15, "electron_affinity_hse06_eV": 0.14, "gap_at_face_eV": 5.33, "filled_surface_states_above_valence_top_eV": 0.96, "empty_surface_states_below_conduction_bottom_eV": 0.47, "tensile_surface_stress_averaged_over_directions_N_per_m": 0.5, "outer_atoms_move_out_from_slab_middle_A": {"K": -0.16}}, "structure": {"cell": {"a": 5.424, "b": 13.317, "c": 10.005, "beta": 119.7}, "sites": [["K", "4e", 0.08, 0.087, 0.3345], ["Er", "4e", 0.4115, 0.65, 0.6941], ["S", "4e", 0.1418, 0.6619, 0.8942], ["S", "4e", 0.3279, 0.1158, 0.0765], ["O", "4e", 0.0255, 0.0973, 0.9669], ["O", "4e", 0.0835, 0.7326, 0.7691], ["O", "4e", 0.1147, 0.1014, 0.6426], ["O", "4e", 0.2425, 0.7099, 0.0442], ["O", "4e", 0.3664, 0.5931, 0.9018], ["O", "4e", 0.3556, 0.2137, 0.1517], ["O", "4e", 0.4381, 0.0353, 0.1933], ["O", "4e", 0.4894, 0.1175, 0.9934]], "relaxed_in": "r²SCAN", "starting_structure": "a calculated one from the Materials Project", "slab": {"atoms": 144, "thickness_A": 15.9, "surface_cell": {"a": 5.42, "b": 21.92, "gamma": 87.6}}}, "ground_state": {"method": "r²SCAN", "program": "our DFT code", "energy_above_hull_meV_per_atom": 0, "magnetic_order_without_4f_moments": "none"}, "notes_on_the_results": {"notes": ["The lowest of the face's empty states lies only 0.96 eV under the vacuum level, and so may reach well outside the face.", "The gap is wider than any in our tests, so the band edges may be off by more than in those.", "The remaining notes are on the crystal's structure and ground state.", "Learned potentials relaxed some other structures of this formula and put them higher, and DFT didn't calculate them, so one may still be lower."]}, "run_times": {"this_property": ["The learned potential PET-OMat, first guess at the structure, which DFT may not use (48 atoms): 14 s on 4 vCPUs (Intel Xeon).", "The learned potential PET-OMat, screening and relaxations of candidate slabs, 4 runs: from 5.3 min (at most 128 atoms, 1 face) to 22 min (at most 200 atoms, 8 faces) on 16 vCPUs (AMD EPYC), summing to 43 min.", "Our DFT code, r²SCAN relaxation in a fixed cell, 6 runs (cell with vacuum): from 27 s (48 atoms, 6 k-points, 5 steps) to 3.4 min (144 atoms, 6 k-points, 10 steps) on 16 vCPUs (Intel Xeon), summing to 9.3 min.", "Our DFT code, r²SCAN single point, 11 runs: from 9 s (48 atoms, 6 k-points, cell with vacuum) to 1.7 min (144 atoms, 8 k-points, cell with vacuum) on 16 vCPUs, summing to 8.7 min.", "Our DFT code, r²SCAN single point with band energies, 3 runs (cell with vacuum): from 97 s (96 atoms, 12 k-points, bands at 29 k-points) to 5.6 min (144 atoms, 8 k-points, bands at 22 k-points) on 16 vCPUs (Intel Xeon), summing to 9.5 min.", "Our DFT code, r²SCAN single point with band energies, 2 runs (48 atoms, 12 k-points, bands at 1 k-point): 36 to 38 s each on 4 vCPUs (Intel Xeon).", "Our DFT code, HSE06 single point with band energies (48 atoms, 12 k-points, bands at 2 k-points): 3.4 min on 32 vCPUs (Intel Xeon).", "Our DFT code, HSE06 single point (48 atoms, 6 k-points, cell with vacuum): 17 min on 16 vCPUs (Intel Xeon).", "Our DFT code, HSE06 single point (96 atoms, 3 k-points, cell with vacuum): 99 min on 32 vCPUs (Intel Xeon).", "Together these used 78 vCPU-hours.", "These runs were for 3 cuts of its faces together."]}}